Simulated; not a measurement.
{"formula": "KSnAsTe3", "space_group": "P2_1/m", "property": "Mössbauer parameters", "of": {"nucleus": "119Sn"}, "method": {"name": "r²SCAN+rVV10", "program": "dft", "known_error": "In our tests its isomer shifts missed 27 measured ones by 0.12 mm/s on average, and its splittings were typically a quarter off, and too large for tin(II)."}, "notes": ["The parameters are for atoms at rest. Velocities are for the γ ray of 23.87 keV. The splitting has the sign of eQVzz, for the excited level's tabulated quadrupole moment Q of −132 mb (Stone, IAEA, INDC(NDS)-0833, 2021).", "The isomer shift is against CaSnO₃ or SnO₂, from the density at the nucleus by a straight line that is fitted to the measured shifts of 27 sites. How well it ranks similar crystals hasn't been tested.", "Spin–orbit coupling is left out, which can move the gradients at and beside Sn and Te. In our tests it moved some heavy elements' by next to nothing, and Bi's in Bi₂Se₃ by over half."], "caution": "The crystal's structure or ground state is in some doubt; see the notes after the results.", "values": {"sites": {"Sn": {"isomer_shift_mm_per_s": 2.76, "quadrupole_splitting_mm_per_s": 0.77, "Vzz_1e21_V_per_m2": -9.19, "asymmetry": 0.25, "Vzz_axis": "at 55° to its shortest bond (to Te)"}}}, "structure": {"cell": {"a": 9.16, "b": 4.254, "c": 11.085, "beta": 109.3}, "sites": [["K", "2e", 0.2209, 0.25, 0.2653], ["Sn", "2e", 0.1316, 0.25, 0.5522], ["As", "2e", 0.6371, 0.25, 0.1464], ["Te", "2e", 0.1293, 0.25, 0.8103], ["Te", "2e", 0.5891, 0.25, 0.8915], ["Te", "2e", 0.6419, 0.25, 0.4297]], "relaxed_in": "r²SCAN+rVV10", "starting_structure": "a guess, made by putting other elements into a known structure and scaling its cell"}, "ground_state": {"method": "r²SCAN+rVV10", "program": "dft", "energy_above_hull_meV_per_atom": 67, "magnetic_order": "none"}, "notes_on_the_results": {"notes": ["By Löwdin's projections, Sn's valence shell holds 1.65 s and 2.28 p electrons, of which the p orbital along the axis of Vzz holds 0.83 electrons, and the two across it 0.73 each on average. These counts move charge from anions to cations, so they compare only between sites with like neighbours, and to about 0.03 electron. In our tests an imbalance of under 0.2 electron followed the gradient poorly. In a few test crystals an s electron was worth about +3.6 mm/s of shift, and a p electron −0.4.", "The remaining notes are on the crystal's structure and ground state.", "In r²SCAN+rVV10, a gap as narrow as this crystal's is often half the real one, or less."]}, "run_times": {"this_property": ["r²SCAN+rVV10 single point with electric field gradients (12 atoms, 100 k-points): 18 s on 16 vCPUs (Intel Xeon).", "r²SCAN+rVV10 single point (12 atoms, 100 k-points): 19 s on 16 vCPUs (Intel Xeon).", "Together these used 9.9 vCPU-minutes."]}}